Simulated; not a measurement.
{"formula": "Sc3Ir2In", "space_group": "P4/mmm", "property": "relaxed structure and formation energy", "method": {"name": "r²SCAN", "program": "our DFT code", "known_error": "On alloys and other crystals with few anions or none in our tests, it missed measured formation enthalpies by 0.05 eV per atom and volumes by 1.5% on average. Its competing phases and elements may have used one too. Put on one zero, their energies agreed within 0.13 meV per atom in nine of ten, but about one magnetic run in fifty ended in another state."}, "notes": ["A learned potential took the relaxation's first steps, and DFT finished it. No distortion of lower symmetry was looked for, except any that an order of spins or orbitals brings, so the crystal may be unstable against one.", "The values with spin–orbit coupling rest on a further run, with no atom moved. All the others leave it out. In our tests on six compounds, our DFT code and VASP differed by 0.01 eV per atom on average in the coupling's effect on the formation energy.", "The hull is built from a list of measured and predicted phases of these elements, in the same method. Most of those were relaxed by a learned potential and then loosely by DFT, which in a few left the potential's cell as it was.", "In our tests the cohesive energies of 22 transition metals missed by 0.4 eV per atom on average, and a compound carries its elements' errors in proportion.", "The states at the Fermi level are averaged over about 0.1 eV.", "A label such as Sc1 counts that element's sites, in the structure's order.", "The formation energy is relative to hcp Sc (ferromagnetic in r²SCAN, unlike the real metal; the moments lower that metal by about 40 meV per Sc atom), fcc Ir and tetragonal In.", "Our list of phases has no other structure of this formula, so none was compared."], "structure": {"cell": {"a": 3.135, "c": 11.409}, "sites": [["Sc", "1a", 0, 0, 0], ["Sc", "2g", 0, 0, 0.2932], ["Ir", "2h", 0.5, 0.5, 0.1497], ["In", "1d", 0.5, 0.5, 0.5]], "relaxed_in": "r²SCAN", "before_relaxation": {"source": "a calculated one from the Alexandria database", "space_group": "P4/mmm", "cell": {"a": 3.158, "c": 11.393}, "sites": [["Sc", "1a", 0, 0, 0], ["Sc", "2g", 0, 0, 0.294], ["Ir", "2h", 0.5, 0.5, 0.1503], ["In", "1d", 0.5, 0.5, 0.5]]}}, "values": {"formation_energy_eV_per_atom": -0.94, "energy_above_hull_meV_per_atom": 0, "cohesive_energy_eV_per_atom": 5.73, "band_gap_eV": 0.0, "states_at_fermi_level_per_eV_per_atom": 0.33, "unenhanced_sommerfeld_coefficient_mJ_per_K2_per_mol_of_atoms": 0.79, "density_g_per_cm3": 9.39, "volume_Å3_per_atom": 18.69, "magnetic_order": "none", "formation_energy_with_spin_orbit_eV_per_atom": -0.929, "band_gap_with_spin_orbit_eV": 0.0, "states_at_fermi_level_with_spin_orbit_per_eV_per_atom": 0.32, "dimensions_of_bonding": 3, "is_polar": false, "nearest_neighbours_Å": {"Sc–Ir": 2.76, "In–In": 3.14}, "neighbours": {"Sc1": "8 Ir at 2.80 Å and 6 Sc (4 at 3.14 and 2 at 3.35 Å)", "Sc2": "4 Ir at 2.76 Å, 5 Sc (4 at 3.14 and 1 at 3.35 Å) and 4 In at 3.24 Å", "Ir": "8 Sc (4 at 2.76 and 4 at 2.80 Å) and 4 Ir at 3.14 Å", "In": "4 In at 3.14 Å and 8 Sc at 3.24 Å [cuboctahedron]"}, "shortest_distances_of_other_pairs_Å": {"Ir–In": 4.0}, "lowest_mixture_of_other_formulas": [{"formula": "Sc5Ir4In", "space_group": "P4/mmm", "share_of_atoms": 0.833, "formation_energy_eV_per_atom": -1.014, "structure_is_from": "Alexandria"}, {"formula": "ScIn", "space_group": "P4/mmm", "share_of_atoms": 0.167, "formation_energy_eV_per_atom": -0.556, "structure_is_from": "the Materials Project"}], "energy_above_that_mixture_meV_per_atom": -3}, "notes_on_the_results": {"notes": ["The relaxed crystal is itself among the listed phases, one from Alexandria.", "No lower state came from starting with parallel spins."]}, "run_times": {"relaxation_and_ground_state": ["The learned potential PET-MAD, first guess at the structure, which DFT may not use (6 atoms): 13 s on 4 vCPUs (AMD EPYC).", "Our DFT code, r²SCAN single point, 5 runs (6 atoms): from 6 s (363 k-points, light settings) to 11 s (363 k-points, spin-polarised, light settings) on 4 vCPUs (AMD EPYC), summing to 44 s.", "Our DFT code, r²SCAN relaxation (6 atoms, 324 k-points, 6 steps): 12 s on 4 vCPUs (AMD EPYC).", "Our DFT code, r²SCAN single point with band energies (6 atoms, 392 k-points, bands at 196 k-points): 18 s on 4 vCPUs (AMD EPYC).", "Our DFT code, r²SCAN single point with density of states (6 atoms, 243 k-points, 1,944-point k-mesh for the density of states): 15 s on 4 vCPUs (AMD EPYC).", "Our DFT code, r²SCAN+SOC single point with density of states (6 atoms, 243 k-points, 1,944-point k-mesh for the density of states): 14 s on 16 vCPUs (AMD EPYC).", "Together these used 11 vCPU-minutes."]}}